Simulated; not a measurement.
{"material": "monolayer SnSe on Au(110)", "family": "contacts to monolayer semiconductors", "design": {"channel": "SnSe", "contact": "Au", "face": "(110)"}, "system": "monolayer SnSe on Au(110)", "channel": "SnSe", "contact": "Au", "contact_structure": "fcc", "contact_face": "(110)", "method": "One unstrained sheet on a slab of the contact, relaxed in r²SCAN+rVV10 by our DFT code, with 0.1 eV of Gaussian smearing, from a structure that the learned potential PET-MAD had chosen and relaxed. The free sheet's HSE06 band edges, with spin–orbit shifts from r²SCAN in VASP, are placed by the electrostatic potential at the sheet's innermost atoms. The values are the cells' weighted mean.", "check_against_measurements": {"summary": "Against published spectra of 18 monolayers on clean conductors (such as those of Bruix et al.), hole barriers were 0.20 eV off (root mean square, and 0.64 at worst), and the change from one channel to another 0.13 eV off, while three monolayer transistors' electron barriers (Xing et al. and Liu et al.) were 0.16 to 0.63 eV under the calculated ones. The change from one contact to another is much less sure: in those spectra it was 0.23 eV off, no better than predicting no change (0.20), and in devices, mostly of thicker flakes that were calculated as one sheet, it was 0.34 eV off against 0.42, a gain that rests on one laboratory's series, with only 5 of 14 large calculated changes measured at half their size or more. One more measured contact gave no result, as its relaxation didn't settle. A later comparison, with one spectrum each of MoSSe, WSSe, PtTe₂, phosphorene, arsenene and PbI₂ (such as that of Sakano et al.), was worse: their hole barriers were 0.38 eV off (0.73 for phosphorene), and a change of channel 0.41 eV, against 0.73 for predicting none. Beyond those, only the dichalcogenides of Mo and W, PtSe₂, InSe and GaSe were compared. The other properties, the metallic compounds and most of the other contacts weren't.", "properties": {"electron barrier": {"bar": "missed, with an error of 0.23 eV in a change of contact in spectra, against 0.20 for predicting no change, though it met the bar in devices and, over all the spectra, for a change of channel", "least_change_taken_as_resolved": "0.45 eV"}, "hole barrier": {"bar": "missed, with an error of 0.23 eV in a change of contact in spectra, against 0.20 for predicting no change, though it met the bar in devices and, over all the spectra, for a change of channel", "least_change_taken_as_resolved": "0.45 eV"}}, "failed": {"a barrier's change between two contacts, against spectra": "an error in a change of 0.23 eV, against a bar of 0.40 and 0.20 for predicting no change, though it beat that against devices"}}, "limits": "This is an ideal, clean and static contact to an undoped sheet, unlike a metal that is evaporated straight onto one. The free sheet's edges are moved rigidly, which leaves out the contact's screening of the gap and the mixing of their states. Barriers read from transistors can be far lower. Only pure Fe, Co and Ni have spin, and no charge density wave is looked for, though a contact's free top layer can relax into one. The sheet can shift one thin slab's work function by up to about 0.3 eV.", "caution": "Some of these results are doubtful; see the notes after them.", "definitions": "The electron barrier is the sheet's conduction edge less the Fermi level, and the hole barrier the Fermi level less its valence edge. The spacing is between the two facing planes of atoms. The work of separation parts the two without letting either relax.", "free_sheet": {"structure": "puckered", "lattice_A": [4.163, 4.5], "ionisation_energy_eV": 4.752, "electron_affinity_eV": 3.206}, "values": {"electron_barrier_eV": 0.776, "hole_barrier_eV": 0.769, "work_function_of_slab_underside_eV": 4.972, "vacuum_level_change_on_adding_sheet_eV": -0.78, "rigid_work_of_separation_J_per_m2": 1.08, "spacing_between_outer_planes_A": 2.542}, "cells": [{"contact_thickness": "6 planes", "contact_strains": [0.0349, 0.0154], "area_A2": 37.47, "weight": 0.5, "values": {"electron_barrier_eV": 0.781, "hole_barrier_eV": 0.765, "work_function_of_slab_underside_eV": 5.011, "vacuum_level_change_on_adding_sheet_eV": -0.84, "rigid_work_of_separation_J_per_m2": 1.074, "spacing_between_outer_planes_A": 2.537}, "largest_force_eV_per_A": 0.015, "structure_from_learned_potential": {"cell_A": [[4.163, 0.0, 0.0], [0.0, 9.0, 0.0], [0.0, 0.0, 26.524]], "symbols": ["Sn", "Sn", "Se", "Se", "Sn", "Sn", "Se", "Se", "Au", "Au", "Au", "Au", "Au", "Au", "Au", "Au", "Au", "Au", "Au", "Au", "Au", "Au", "Au", "Au", "Au", "Au"], "positions_A": [[3.81, 4.743, 16.401], [5.89, 7.049, 19.524], [3.82, 5.223, 19.129], [5.903, 7.416, 16.855], [3.8, 9.204, 16.531], [5.88, 11.623, 19.448], [3.815, 9.759, 19.187], [5.908, 11.927, 16.737], [-0.048, 0.097, 13.881], [-0.037, 3.078, 13.942], [-0.055, 6.061, 13.988], [2.024, 7.515, 12.715], [2.046, 1.598, 12.673], [2.045, 4.556, 12.68], [0.0, 6.0, 11.123], [0.0, 9.0, 11.123], [0.0, 3.0, 11.123], [2.082, 4.5, 9.79], [2.082, 7.5, 9.79], [2.082, 1.5, 9.79], [0.0, 3.0, 8.17], [0.0, 6.0, 8.17], [0.0, 0.0, 8.17], [2.082, 1.5, 7.0], [2.082, 4.5, 7.0], [2.082, 7.5, 7.0]]}, "structure_after_dft": {"cell_A": [[4.163, 0.0, 0.0], [0.0, 9.0, 0.0], [0.0, 0.0, 26.524]], "symbols": ["Sn", "Sn", "Se", "Se", "Sn", "Sn", "Se", "Se", "Au", "Au", "Au", "Au", "Au", "Au", "Au", "Au", "Au", "Au", "Au", "Au", "Au", "Au", "Au", "Au", "Au", "Au"], "positions_A": [[3.842, 4.798, 16.33], [5.952, 7.008, 19.531], [3.865, 5.196, 19.104], [5.949, 7.385, 16.873], [3.854, 9.154, 16.479], [5.941, 11.626, 19.346], [3.861, 9.76, 19.111], [5.936, 11.96, 16.629], [-0.045, 0.039, 13.841], [-0.032, 3.015, 13.861], [-0.046, 6.017, 13.9], [2.033, 7.502, 12.686], [2.049, 1.533, 12.644], [2.052, 4.516, 12.664], [0.0, 6.0, 11.093], [0.0, 9.0, 11.093], [0.0, 3.0, 11.093], [2.082, 4.5, 9.814], [2.082, 7.5, 9.814], [2.082, 1.5, 9.814], [0.0, 3.0, 8.211], [0.0, 6.0, 8.211], [0.0, 0.0, 8.211], [2.082, 1.5, 7.051], [2.082, 4.5, 7.051], [2.082, 7.5, 7.051]]}}, {"contact_thickness": "7 planes", "contact_strains": [0.0349, 0.0154], "area_A2": 37.47, "weight": 0.5, "values": {"electron_barrier_eV": 0.771, "hole_barrier_eV": 0.774, "work_function_of_slab_underside_eV": 4.933, "vacuum_level_change_on_adding_sheet_eV": -0.72, "rigid_work_of_separation_J_per_m2": 1.086, "spacing_between_outer_planes_A": 2.546}, "largest_force_eV_per_A": 0.02, "structure_from_learned_potential": {"cell_A": [[4.163, 0.0, 0.0], [0.0, 9.0, 0.0], [0.0, 0.0, 28.018]], "symbols": ["Sn", "Sn", "Se", "Se", "Sn", "Sn", "Se", "Se", "Au", "Au", "Au", "Au", "Au", "Au", "Au", "Au", "Au", "Au", "Au", "Au", "Au", "Au", "Au", "Au", "Au", "Au", "Au", "Au", "Au"], "positions_A": [[4.143, 1.545, 17.811], [6.219, 3.847, 21.018], [4.144, 2.039, 20.574], [6.223, 4.212, 18.342], [4.142, 5.979, 18.006], [6.222, 8.475, 20.916], [4.147, 6.605, 20.628], [6.225, 8.75, 18.196], [-0.001, -0.001, 15.349], [-0.004, 2.978, 15.43], [-0.002, 6.035, 15.352], [2.081, 7.509, 14.088], [2.079, 1.51, 14.094], [2.079, 4.473, 14.14], [0.0, 6.0, 12.594], [0.0, 9.0, 12.594], [0.0, 3.0, 12.594], [2.082, 4.5, 11.143], [2.082, 7.5, 11.143], [2.082, 1.5, 11.143], [0.0, 3.0, 9.777], [0.0, 6.0, 9.777], [0.0, 0.0, 9.777], [2.082, 1.5, 8.156], [2.082, 4.5, 8.156], [2.082, 7.5, 8.156], [0.0, 0.0, 7.0], [0.0, 3.0, 7.0], [0.0, 6.0, 7.0]]}, "structure_after_dft": {"cell_A": [[4.163, 0.0, 0.0], [0.0, 9.0, 0.0], [0.0, 0.0, 28.018]], "symbols": ["Sn", "Sn", "Se", "Se", "Sn", "Sn", "Se", "Se", "Au", "Au", "Au", "Au", "Au", "Au", "Au", "Au", "Au", "Au", "Au", "Au", "Au", "Au", "Au", "Au", "Au", "Au", "Au", "Au", "Au"], "positions_A": [[4.144, 1.67, 17.798], [6.228, 3.88, 20.968], [4.146, 2.055, 20.611], [6.228, 4.237, 18.293], [4.145, 6.012, 17.944], [6.227, 8.514, 20.772], [4.145, 6.641, 20.571], [6.227, 8.822, 18.041], [-0.0, -0.052, 15.325], [-0.001, 2.924, 15.352], [-0.002, 5.986, 15.296], [2.081, 7.479, 14.061], [2.081, 1.459, 14.072], [2.08, 4.445, 14.125], [0.0, 6.0, 12.581], [0.0, 9.0, 12.581], [0.0, 3.0, 12.581], [2.082, 4.5, 11.167], [2.082, 7.5, 11.167], [2.082, 1.5, 11.167], [0.0, 3.0, 9.82], [0.0, 6.0, 9.82], [0.0, 0.0, 9.82], [2.082, 1.5, 8.235], [2.082, 4.5, 8.235], [2.082, 7.5, 8.235], [0.0, 0.0, 7.084], [0.0, 3.0, 7.084], [0.0, 6.0, 7.084]]}}], "notes_on_the_results": {"notes": ["the sheet is chemically bound, by over 1 J/m², so mixed states may lie in its gap, and the barriers only say where the free sheet's edges would lie"]}, "run_times": ["starting structure from the learned potential PET-MAD, 2 runs (26 to 29 atoms): 17 to 28 s each on 16 vCPUs (Intel Xeon).", "r²SCAN+rVV10 relaxation in our DFT code, 2 runs (26 to 29 atoms): 130 to 203 s each on 16 vCPUs (AMD EPYC, Intel Xeon).", "r²SCAN+rVV10 single point in our DFT code, 2 runs (26 to 29 atoms): 111 to 241 s each on 16 vCPUs (AMD EPYC, Intel Xeon).", "r²SCAN+rVV10 single points on the whole and its two parts in our DFT code, 2 runs (26 to 29 atoms): 73 to 127 s each on 16 vCPUs (AMD EPYC, Intel Xeon)."]}